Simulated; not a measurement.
{"material": "amorphous Hf₇₀Al₂₃Ta₇ oxide", "nominal_atomic_percent": {"Al": 7.88, "Hf": 23.97, "O": 65.75, "Ta": 2.4}, "how_its_cells_were_made": "The learned potential PET-MAD-S 1.6 cooled 6 melts of about 98 atoms (starting temperature 4200 to 4400 K) at 93 to 97 K/ps, with its pressure corrected to DFT's, to 45% of their starting temperature, and then to 300 K in a few ps. VASP, in r²SCAN+rVV10 without spin, then relaxed each glass's atoms and volume at 0 K. Springs kept the hot anions from pairing. So fast a quench leaves more disorder than a real glass has, and the composition may really crystallise or unmix.", "cell": "Number 2 of 6. One cell's values scatter about the glass's.", "atoms_in_the_cell": {"Al": 7, "Hf": 23, "O": 64, "Ta": 3}, "structure": {"method": "A learned potential's quench, last relaxed in r²SCAN+rVV10 by our DFT code.", "cubic_cell_side_angstrom": 10.958, "positions_angstrom": {"Al": [[9.83, 1.51, 2.59], [10.3, 9.31, 1.73], [7.58, 6.23, 0.41], [6.07, 4.01, 9.86], [10.79, 1.79, 8.45], [5.13, 7.79, 1.14], [4.29, 6.81, 5.62]], "Hf": [[8.61, 1.42, 10.34], [6.86, 6.22, 8.07], [6.09, 1.25, 5.04], [3.12, 2.24, 3.97], [1.2, 1.22, 0.71], [8.87, 9.07, 4.33], [8.87, 5.25, 3.45], [0.08, 9.43, 7.77], [3.43, 10.2, 5.58], [10.56, 4.21, 0.98], [8.43, 3.54, 7.04], [3.55, 10.36, 2.33], [6.87, 10.6, 1.87], [2.44, 3.46, 9.52], [7.26, 3.05, 1.72], [9.48, 6.67, 6.33], [10.23, 7.07, 9.81], [4.82, 1.3, 10.38], [3.99, 6.74, 9.03], [1.12, 8.21, 4.8], [6.35, 9.37, 6.81], [7.56, 9.03, 9.64], [1.44, 5.05, 4.23]], "O": [[9.02, 3.19, 0.22], [10.18, 0.92, 4.28], [5.64, 5.82, 9.7], [6.78, 7.82, 0.58], [9.06, 2.25, 8.52], [2.63, 6.68, 4.91], [8.42, 1.16, 1.48], [4.72, 6.24, 1.81], [1.33, 10.1, 9.15], [10.67, 1.14, 10.12], [2.59, 1.24, 2.31], [7.42, 2.27, 5.97], [7.32, 10.36, 8.17], [10.81, 8.76, 3.35], [3.08, 4.28, 3.28], [9.49, 9.17, 9.05], [8.81, 4.88, 5.44], [6.03, 8.15, 8.59], [8.98, 3.22, 2.91], [4.53, 10.61, 9.31], [2.62, 9.3, 3.84], [3.95, 8.07, 10.78], [5.03, 0.44, 1.16], [10.85, 0.48, 7.15], [8.88, 5.51, 7.82], [4.84, 6.24, 7.22], [8.62, 7.16, 4.26], [1.33, 3.33, 0.15], [2.82, 1.4, 10.35], [0.06, 5.12, 2.85], [3.06, 8.38, 8.42], [6.97, 4.72, 3.01], [8.55, 9.51, 2.37], [2.36, 10.07, 0.72], [8.96, 5.82, 1.44], [10.32, 2.94, 6.44], [10.93, 7.36, 7.91], [7.29, 10.06, 5.09], [4.48, 3.23, 9.67], [1.71, 9.34, 6.33], [5.24, 9.16, 2.26], [10.17, 8.79, 5.88], [10.76, 0.04, 1.7], [2.63, 5.39, 9.19], [1.32, 2.63, 8.16], [2.18, 0.96, 5.41], [5.22, 3.19, 1.99], [4.63, 8.54, 5.79], [6.68, 2.27, 10.48], [4.28, 0.35, 4.03], [6.88, 4.62, 0.38], [1.37, 3.16, 4.82], [7.67, 7.63, 6.72], [5.2, 5.79, 4.59], [8.19, 6.88, 9.78], [5.09, 0.06, 6.47], [6.76, 1.18, 3.16], [0.2, 6.36, 5.2], [0.21, 2.46, 2.0], [4.82, 2.79, 4.77], [6.82, 4.13, 8.23], [10.52, 8.24, 0.41], [7.39, 10.6, 10.85], [10.91, 5.39, 10.39]], "Ta": [[4.99, 4.84, 2.99], [3.02, 9.63, 9.84], [0.3, 1.62, 5.61]]}}, "density": {"method": "The volume that VASP's r²SCAN+rVV10 gave after the learned potential's quench.", "known_error": "It was 4% from the measured density (root mean square) in 45 oxide glasses and dense films.", "g_per_cm3": 7.4}, "thermal_conductivity": {"method": "Calculated by the harmonic theory of Allen and Feldman, in r²SCAN+rVV10 without spin, by our plane-wave PAW DFT code. That relaxed the cell's atoms again at its volume, to 0.003 eV/Å, and found its force constants by perturbation theory, at 500 eV and Γ. They were interpolated to 4×4×4 wavevectors, with the long-ranged forces of the Born charges. A mode's diffusivity sums its couplings to the others by the heat flux, and we gave that sum's delta function a Gaussian's standard deviation of 1.2 meV, which is four spacings of the lower half of the modes. The modes have Bose–Einstein statistics, and the structure is frozen at every temperature. Anharmonicity, the long free paths of sound waves, any electrons' heat and a film's interfaces are left out.", "known_error": "It usually reads low, and it failed its check on films. For about 55 bulk oxide glasses at room temperature, it gave a median 0.8 of the measured value, and 0.65 to 1.1 for eight in ten. About a quarter of those were measured as diffusivities, which we multiplied by our own heat capacities. For 19 oxide and nitride films the median was 0.8 too, but that range was 0.5 to 1.6, and it predicted the changes between one laboratory's films no better than assuming none. In–Zn and In–Ga–Zn oxides read 0.45 to 0.75, and no oxide of Hf or Zr could be checked. Other temperatures are nearly unchecked, and the cold values can be much lower still, as Si₃N₄'s was at 100 K.", "at_300_k_w_per_m_k": 0.696, "along_x_y_and_z_at_300_k_w_per_m_k": [0.725, 0.705, 0.658], "by_temperature_w_per_m_k": {"100 K": 0.351, "150 K": 0.474, "200 K": 0.57, "250 K": 0.642, "300 K": 0.696, "400 K": 0.766, "500 K": 0.807, "600 K": 0.831}}, "dielectric_response": {"method": "Perturbation theory in r²SCAN+rVV10 by our DFT code, on a shifted 2×2×2 mesh, with the ions' part from the harmonic modes at Γ. One soft mode can dominate that part in a cell.", "known_error": "These weren't themselves checked against measurements. In 356 oxide cells both constants were a median 2% above those of a method in VASP, whose static constant erred by about 25% against measured oxides. That one was 1.6 to 1.8 times too high for five of nine films with much La or Zr, and only 0.4 to 0.6 of the four highest measured constants, those of Nb₂O₅, SrTa₂O₆, LaLuO₃ and a bismuth borate.", "electronic_dielectric_constant": 3.7, "static_dielectric_constant": 13.0, "mean_born_charges_e": {"Al": 3.0, "Hf": 4.77, "O": -2.3, "Ta": 5.44}}, "run_times": ["r²SCAN+rVV10 relaxation, perturbation theory with a field and Allen–Feldman sums in our DFT code (97 atoms): 829 s on 16 vCPUs (AMD EPYC)."]}